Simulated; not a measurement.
{"formula": "Sc3BSb", "space_group": "Pm-3m", "property": "orbital make-up of the electronic states", "method": {"name": "r²SCAN, with Löwdin's projections of the states", "program": "our DFT code", "known_error": "In our tests on 61 crystals, our DFT code and VASP agreed within 0.05 eV on a centre and 1 point on a share nine times in ten, but another choice of orbitals often changes a share by 10 to 60% of itself, and typically moves a centre by 0.1 eV, or by 0.3 for an early metal's d and 0.7 for a metal's p."}, "notes": ["Our DFT code projects the states on free atoms' orbitals, made orthogonal by Löwdin's method, and our own script averages over energy, so counts and shares are approximate.", "A shell's centre is the mean energy of the middle 80% of its filled states, over all its element's atoms, and its marks are the means around their 10% and 90% points. Its count includes its share of the bonds, so a formally empty shell has one too.", "Energies are from the Fermi level, and states are counted down to −17 eV. A shell may have gaps between its marks, so its centre is a mean and needn't be a level. Weight in a distant band can pull a mark far out, and the centre too.", "Densities of states are of both spins, and are converged to about 5%, except beside narrow peaks and in dips. Those at the Fermi level are averaged over about 0.1 eV, so beside a steep edge they take in its tail.", "The rest of the states lies in shells that aren't named, such as most elements' outer s, or in no orbital, as between the atoms. Most metals' empty p shells aren't projected on, so their neighbours' counts and shares take in part of that weight.", "The d shell of Sc is wide enough to take in part of the neighbours' states, so its weight in the filled states and at the Fermi level can be too high.", "These states are calculated without spin–orbit coupling, which would split Sb 5p."], "values": {"filled_shells": {"Sc 3d": {"electrons_per_atom": 1.9, "centre_eV": -2.17, "lower_mark_eV": -5.6, "upper_mark_eV": -0.4}, "B 2p": {"electrons_per_atom": 2.8, "centre_eV": -2.0, "lower_mark_eV": -4.0, "upper_mark_eV": -1.1}, "Sb 5s": {"electrons_per_atom": 1.6, "centre_eV": -10.25, "lower_mark_eV": -10.6, "upper_mark_eV": -9.1}, "Sb 5p": {"electrons_per_atom": 4.0, "centre_eV": -3.55, "lower_mark_eV": -4.5, "upper_mark_eV": -2.4}}, "states_at_the_fermi_level_per_eV_per_atom": 0.51, "mean_states_per_eV_per_atom_in_ranges_from_the_fermi_level": {"−1.5 to 0 eV": 0.39, "−0.3 to 0 eV": 0.4, "0 to 0.3 eV": 0.56, "0 to 1.5 eV": 1.01}, "shares_at_the_fermi_level_percent": {"Sc 3d": 90, "B 2p": 2, "Sb 5p": 1, "the rest": 7}, "states_at_the_fermi_level_per_eV_per_atom_of_its_element": {"Sc 3d": 0.77, "B 2p": 0.049, "Sb 5s": 0.002, "Sb 5p": 0.014}}, "structure": {"cell": {"a": 4.628}, "sites": [["Sc", "3c", 0, 0.5, 0.5], ["B", "1b", 0.5, 0.5, 0.5], ["Sb", "1a", 0, 0, 0]], "relaxed_in": "r²SCAN", "starting_structure": "a calculated one from the Alexandria database"}, "ground_state": {"method": "r²SCAN", "program": "our DFT code", "energy_above_hull_meV_per_atom": 59, "magnetic_order": "none"}, "notes_on_the_results": {"notes": ["Within 1.5 eV of the Fermi level the density of states, per eV and atom and averaged over about 0.1 eV, is highest (2.12) at +1.25 eV. It stays above half of that from +0.98 to +1.48 eV. Within 1.5 eV of the Fermi level it is lowest (0.20) at −0.50 eV."]}, "run_times": {"this_property": ["Our DFT code, r²SCAN single point with density of states (5 atoms, 8×8×8 k-mesh, 14×14×14 k-mesh for the density of states): 12 s on 4 vCPUs (AMD EPYC)."]}}